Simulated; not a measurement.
{"formula": "SrHfN2", "space_group": "R-3m", "property": "point defect", "of": {"defect": "O on N's site"}, "method": {"name": "r²SCAN supercell at one k-point, searched from several starting structures in PBEsol, relaxed in VASP, given its energies by single points in our DFT code, corrected for its size, and set against HSE06's band edges", "program": "VASP 6.6.1 for the supercells' structures, with our DFT code for their energies, our DFT code for the band edges and the permittivity, and pydefect 0.10.1 for the correction", "known_error": "Twenty donors' levels were 0.15 eV from measured ones on average, but the seven deeper than 0.1 eV were 0.4 off and the worst 1.4; formation energies were 0.5 eV off for Schottky and Frenkel pairs, nearly all in halides, and a like calculation of neutral oxygen vacancies was 0.8 eV off. All those tests but the oxygen vacancies' had VASP's energies for the supercells, and not our DFT code's. The cells weren't relaxed again in our DFT code, which would usually change the energies only slightly."}, "notes": ["Charges from +1 to −1 were calculated, in a supercell of 64 atoms whose images lie 9.7 Å apart. There, at one mean-value k-point, away from Γ, VASP relaxed ten defect structures with PBEsol, and then, with r²SCAN, the best at each charge that the defect held. A relaxation stops, often at its first step in the second functional, once it is predicted to gain under 4 meV more in the first or 8 meV in the second, and that gain is counted. One that runs out of steps may have up to 50 meV left. The size correction (after Kumagai and Oba) uses a static permittivity of 39 to 143 by axis.", "Only the nearest neighbours are listed, so longer bonds may be left out.", "The remaining notes are on the crystal's structure and ground state.", "A real form can lie above another if it is made at high pressure or temperature. DFT can also misrank two forms, as r²SCAN puts rutile above anatase, and hcp Co above bcc."], "caution": "Some of these results are doubtful; see the notes after them.", "structure": {"cell": {"a": 3.341, "c": 17.712}, "sites": [["Sr", "3a", 0, 0, 0], ["Hf", "3b", 0, 0, 0.5], ["N", "6c", 0, 0, 0.2328]], "relaxed_in": "r²SCAN", "starting_structure": "a calculated one from the Materials Project"}, "values": {"host_band_gap_eV": 1.19, "stable_charges": [1, 0], "further_charges_may_be_stable": true, "transition_levels": [{"charges": "+1/0", "above_valence_band_eV": 1.19, "below_conduction_band_eV": 0.0, "kind": "shallow donor"}], "formation_energy_with_fermi_level_at_valence_band_top_eV": {"+1": -1.15, "0": 0.04}, "formation_energy_with_fermi_level_in_mid_gap_eV": -0.55, "growth_for_these_energies": {"favours_the_defect": "most", "chemical_potentials_from_elements_at_0_K_eV": {"O": -5.33, "N": -1.83}, "in_equilibrium_with": ["solid SrO from the Materials Project", "solid SrHf₂N₃ from our own calculations"]}}, "ground_state": {"method": "r²SCAN", "program": "our DFT code", "energy_above_hull_meV_per_atom": 17, "magnetic_order": "none"}, "notes_on_the_results": {"notes": ["Aligned by the mean electrostatic potential, HSE06's valence-band top lies 0.45 eV below r²SCAN's, and its conduction-band bottom 0.09 eV above r²SCAN's, whose gap is 0.65 eV with the supercell's settings. These values leave out spin–orbit coupling, which narrows the ground state's gap by 0.04 eV. Unless it is said below, a deep level stays put while those edges move, so its depth changes by that edge's shift.", "The formation energies and levels are from single points in our DFT code with r²SCAN, at the same k-point, on the structures that VASP relaxed: the perfect cell's and the defect's at a charge of +1. The elements' energies are our DFT code's too, as the chemical potentials are. The structures, the spins, the orbitals that decide which states count and the band masses are VASP's. So are r²SCAN's own gap and band edges above.", "The level (+1/0) is shallow: no deeper state of its electron was found by a search that began in PBEsol, and a hydrogen-like model with a calculated band mass of 0.29 free-electron masses binds it by under 0.01 eV.", "At a charge of +1, it has 3 Hf at 2.37 Å and 3 Sr at 2.59 Å, where N had 3 Hf at 2.26 Å and 3 Sr at 2.63 Å.", "At a charge of −1 the extra electrons spread widely from each of the search's usual starting structures that settled in PBEsol, whose conduction band lies too low. So four distorted starting structures were relaxed again at a k-point where that band lies 1.23 eV higher. None gave a settled structure with those electrons localised in the gap. A DX centre isn't ruled out.", "N₂ and O₂ are taken as no richer than at 1000 K and 1 bar, and all else is at 0 K. With the Fermi level less than 1.15 eV above the valence-band top its energy is below zero, so it would form until it had pushed the Fermi level back.", "The remaining notes are on the crystal's structure and ground state.", "The crystal lies 17 meV per atom above another structure of this formula, one from the Materials Project in space group P4/nmm.", "At its size, the gap in r²SCAN is typically 20 to 40% too narrow, by our tests, and can be under half the real one."]}, "run_times": {"this_property": ["Our DFT code, r²SCAN single point, 3 runs: from 7 s (4 atoms, 196 k-points) to 55 s (64 atoms, 1 k-point, charged cell) on 4 vCPUs (Intel Xeon), summing to 95 s.", "Our DFT code, HSE06 single point (4 atoms, 256 k-points): 21 s on 16 vCPUs (AMD EPYC).", "Our DFT code, r²SCAN single point with band energies (4 atoms, 432 k-points, bands at 4 k-points): 10 s on 4 vCPUs (Intel Xeon).", "Our DFT code, r²SCAN DFPT Γ-point phonons, permittivity and Born charges with their ground state (4 atoms, 400 k-points, 1,350-point k-mesh for the density and further k-points of its own for the field's response): 3.5 min on 4 vCPUs (AMD EPYC).", "pydefect, finite-size charge corrections, 9 runs: 2 to 3 s each on 4 vCPUs, summing to 19 s.", "Its runs, timed or not, include those on the perfect crystal, and any on an element, but not those behind its hull of competing phases."]}}